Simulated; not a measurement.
{"formula": "Au3InSn2", "space_group": "I4/mmm", "property": "optical response and colour of a metal", "method": {"name": "r²SCAN", "program": "dft", "known_error": "In our tests on 21 metals, its reflectance near 633 nm missed the measured one by 4 percentage points in the median, but by 19 to 28 in copper, TiN and AuAl₂, and in an earlier test by 38 in VN."}, "notes": ["The spectrum is that of independent particles, without local fields or spin–orbit coupling. The free electrons' damping isn't calculated, but taken as 0.1 eV. The transitions between bands are smeared by 0.1 eV, and their lifetimes, which would smooth peaks and dips, are left out.", "A reflectance is a flat surface's at normal incidence, and the colour is that of its mirror reflection in daylight. They and ε are means over polarisations. The film is free-standing and has that mean ε, and the sunlight is AM1.5G. The sphere is far smaller than the wavelength, and a value for a range is a mean over photon energy. The dip is the lowest clear local minimum from 390 to 750 nm, and its place is only rough.", "r²SCAN puts the filled d bands of Au too high, so any transitions from them begin too low, in a true metal by some tenths of an eV.", "The lowest plasmon is taken as the first energy at which ε₁ rises through zero with an ε₂ under 2, or under 5 if that zero is sharp. The strongest peak of energy loss can lie far higher. Over 8 eV ε₁ often grazes zero, so the plasmon can be many eV wide, and another zero could have counted. Its energy hasn't been tested against measurement."], "structure": {"cell": {"a": 4.034, "c": 16.976}, "sites": [["Au", "2a", 0, 0, 0], ["Au", "4e", 0, 0, 0.3325], ["In", "2b", 0, 0, 0.5], ["Sn", "4e", 0, 0, 0.165]], "relaxed_in": "r²SCAN", "starting_structure": "a calculated one from the Alexandria database"}, "values": {"unscreened_plasma_energy_of_free_electrons_eV": 9.15, "polarisation_of_plasmon_and_onset": "none, as they are those of the mean ε", "lowest_plasmon_eV": 10.2, "interband_onset_eV": null, "reflectance_percent": {"450 nm": 86, "550 nm": 86, "633 nm": 83, "650 nm": 82}, "permittivity_at_633_nm": {"ε1": -33, "ε2": 22}, "dip_in_reflectance": {"wavelength_nm": 720, "reflectance_percent": 80}, "interband_ε2": {"0.5 eV": 59, "0.75 eV": 35, "1 eV": 25, "1.25 eV": 21, "1.5 eV": 24, "2 eV": 19, "3 eV": 4.7, "5 eV": 3.2}, "plasmonic_quality_−ε1/ε2_at_633_nm": 1.5, "colour_CIELAB": {"L*": 94, "a*": -1, "b*": 0, "C*": 1}, "sunlight_absorbed_by_an_opaque_piece_percent": 14, "daylight_through_a_10_nm_film_percent": 17, "width_of_hyperbolic_range_eV": 0.0, "absorption_of_a_small_sphere_in_water_um2_per_um3": {"400 to 700 nm": 6.3, "700 to 1350 nm": 1.8}, "mean_interband_ε2_from_800_to_2500_nm": 31}, "ground_state": {"method": "r²SCAN", "program": "dft", "energy_above_hull_meV_per_atom": 57, "magnetic_order": "none"}, "notes_on_the_results": {"notes": ["The free electrons' plasma energy is 9.15 eV (9.1 across c and 9.2 along c). With the transitions between bands, the lowest plasmon lies at 10.20 eV, where the mean ε₁ rises through zero and ε₂, with the free electrons' part, is 1.1.", "Up to 8 eV, the mean ε₂ of the transitions between bands has a local peak of 3.3 at 5.2 eV. It is already over 1 at 0.3 eV, the lowest energy that is looked at, so no onset is given. A clear window, in which it stays under 1 just above the plasmon, is looked for only where the plasmon lies under 5 eV.", "At 633 nm, depending on the polarisation, it reflects 81% across c and 88% along c, a contrast of 7 points.", "Between 0.5 and 5 eV, a small sphere of it in water absorbs with its most prominent peak at 4.34 eV, where its cross-section for each volume is 187 μm² per μm³ and ε is −4.1 + 2.3i. The sphere's plasmon needs ε₁ near −3.5 and a small ε₂."]}, "run_times": {"this_property": ["r²SCAN single point with independent-particle optics (6 atoms, 512 k-points, 94 bands, k·p interpolation between the k-points): 67 s on 4 vCPUs (AMD EPYC)."]}}